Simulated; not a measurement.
{"formula": "Na4LiCl5", "space_group": "C2/m", "property": "relaxed structure and formation energy", "method": {"name": "r²SCAN", "program": "dft", "known_error": "On oxides and halides in our tests, it missed measured formation enthalpies by 0.07 eV per atom and volumes by 1% on average. Its competing phases and elements may have used any of our builds. Put on one zero, their energies agreed within 0.13 meV per atom in nine of ten, but about one magnetic run in fifty ended in another state."}, "notes": ["A learned potential took the relaxation's first steps, and DFT finished it. No distortion of lower symmetry was looked for, except any that an order of spins or orbitals brings, so the crystal may be unstable against one.", "The hull is built from a list of measured and predicted phases of these elements, in the same method. Most of those were relaxed by a learned potential and then loosely by DFT, which in a few left the potential's cell as it was.", "A label such as Na1 counts that element's sites, in the structure's order.", "The formation energy is relative to bcc Na, bcc Li and Cl₂ molecules.", "Our list of phases has no other structure of this formula, so none was compared.", "The gap of a halide in r²SCAN is typically 25 to 35% too narrow, by our tests."], "structure": {"cell": {"a": 12.95, "b": 3.893, "c": 9.571, "beta": 119.52}, "sites": [["Na", "4i", 0.1981, 0, 0.8042], ["Na", "4i", 0.3978, 0, 0.6003], ["Li", "2a", 0, 0, 0], ["Cl", "2c", 0, 0, 0.5], ["Cl", "4i", 0.1961, 0, 0.2902], ["Cl", "4i", 0.4069, 0, 0.0935]], "relaxed_in": "r²SCAN", "before_relaxation": {"source": "a calculated one from the Alexandria database", "space_group": "C2/m", "cell": {"a": 13.12, "b": 3.94, "c": 9.699, "beta": 119.53}, "sites": [["Na", "4i", 0.1984, 0, 0.8045], ["Na", "4i", 0.3982, 0, 0.6011], ["Li", "2a", 0, 0, 0], ["Cl", "2c", 0, 0, 0.5], ["Cl", "4i", 0.1955, 0, 0.2897], ["Cl", "4i", 0.4072, 0, 0.0927]]}}, "values": {"formation_energy_eV_per_atom": -2.081, "energy_above_hull_meV_per_atom": 11, "cohesive_energy_eV_per_atom": 3.32, "band_gap_eV": 6.12, "gap_is_direct": true, "least_direct_gap_eV": 6.12, "density_g_per_cm3": 2.18, "volume_Å3_per_atom": 21.0, "magnetic_order": "none", "dimensions_of_bonding": 3, "is_polar": false, "nearest_neighbours_Å": {"Li–Cl": 2.67, "Na–Cl": 2.76}, "neighbours": {"Na1": "6 Cl at 2.76 to 2.81 Å [NaCl₆ octahedron, angles 86 to 93°]", "Na2": "6 Cl at 2.76 to 2.83 Å [NaCl₆ octahedron, angles 87 to 93°]", "Li": "6 Cl (4 at 2.67 and 2 at 2.69 Å) [LiCl₆ octahedron, angles 86 to 94°]", "Cl1": "6 Na (2 at 2.77 and 4 at 2.78 Å)", "Cl2": "1 Li at 2.69 Å and 5 Na (2 at 2.76, 2 at 2.78 and 1 at 2.83 Å)", "Cl3": "2 Li at 2.67 Å and 4 Na (1 at 2.76, 1 at 2.77 and 2 at 2.81 Å)"}, "shortest_distances_of_other_pairs_Å": {"Na–Na": 3.83, "Na–Li": 3.85, "Li–Li": 3.89}, "lowest_mixture_of_other_formulas": [{"formula": "NaCl", "space_group": "Fm-3m", "share_of_atoms": 0.8, "formation_energy_eV_per_atom": -2.098, "structure_is_from": "the Materials Project"}, {"formula": "LiCl", "space_group": "Fm-3m", "share_of_atoms": 0.2, "formation_energy_eV_per_atom": -2.071, "structure_is_from": "the Materials Project"}], "energy_above_that_mixture_meV_per_atom": 11}, "notes_on_the_results": {"notes": ["Through its 6 Cl, Na1 shares edges with 9 Na and 3 Li, and corners with 4 Na (Na–Cl–Na 174 to 180°) and 2 Li. Through its 6 Cl, Na2 shares edges with 10 Na and 2 Li, and corners with 5 Na (Na–Cl–Na 174 to 180°) and 1 Li. Through its 6 Cl, Li shares edges with 10 Na and 2 Li, and corners with 6 Na.", "The relaxed crystal is itself among the listed phases, one from Alexandria.", "No moments survive from a start with parallel spins.", "The band gap is direct, at Γ."]}, "run_times": {"relaxation_and_ground_state": ["The learned potential PET-MAD, first guess at the structure, which DFT may not use (10 atoms): 20 s on 4 vCPUs (Intel Xeon).", "r²SCAN single point, 2 runs (10 atoms): 13 s (48 k-points, spin-polarised) and 13 s (200 k-points) on 4 vCPUs (Intel Xeon).", "r²SCAN relaxation (10 atoms, 48 k-points, 4 steps): 11 s on 4 vCPUs (Intel Xeon).", "r²SCAN single point with band energies (10 atoms, 48 k-points, bands at 105 k-points): 5 s on 16 vCPUs (Intel Xeon).", "r²SCAN single point with band energies (10 atoms, 48 k-points, bands at 5 k-points): 7 s on 4 vCPUs (Intel Xeon).", "Together these used 5.6 vCPU-minutes."]}}